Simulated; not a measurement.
{"formula": "ZnFeO(BO3)", "space_group": "Pmc2_1", "property": "orbital make-up of the electronic states", "method": {"name": "r²SCAN+U (U = 2.5 eV on Fe), with Löwdin's projections of the states", "program": "our DFT code", "known_error": "In our tests on eleven compounds of Cr to Ni, VASP's U, which acts on other orbitals than our DFT code's, gave the d states 1 to 9 points more of the valence edge, in one made the lowest empty state another band's, and moved the d states' centre up by up to 0.4 eV and the anion's p down by up to 0.6 in the five where those were compared, while another choice of orbitals often changes a share by 10 to 60% of itself."}, "notes": ["Our DFT code projects the states on free atoms' orbitals, made orthogonal by Löwdin's method, and our own script averages over energy, so counts and shares are approximate.", "A shell's centre is the mean energy of the middle 80% of its filled states, over all its element's atoms, and its marks are the means around their 10% and 90% points. Its count includes its share of the bonds, so a formally empty shell has one too.", "What a shell has below the lowest energy that is counted, as in the 2s bands of N, O and F, is left out, so its count can be short.", "In our tests against measurement (in arXiv:1505.05245 and arXiv:2007.11150), r²SCAN put the d states of Zn and Cd 1.6 to 3.2 eV too high.", "Energies are from the valence-band top, and states are counted down to −12 eV, or −17 for Zn 3d. A shell may have gaps between its marks, so its centre is a mean and needn't be a level. Weight in a distant band can pull a mark far out, and the centre too.", "The U lowers the filled states of the shell that it acts on and raises the empty ones, so these figures depend on its size.", "The shares of the highest filled and the lowest empty state are means over any states that are degenerate with them. Those within 0.3 eV can differ, since a flatter band nearby can outweigh that state.", "The rest of the states lies in shells that aren't named, such as most elements' outer s, or in no orbital, as between the atoms. Most metals' empty p shells aren't projected on, so their neighbours' counts and shares take in part of that weight.", "The remaining notes are on the crystal's structure and ground state.", "In our tests on oxides, the gap in r²SCAN with a U missed measured ones by 0.5 eV on average, and was about as often too wide as too narrow.", "r²SCAN+U can choose the wrong magnetic order, or give one to a crystal that really has none."], "values": {"filled_shells": {"Zn 3d": {"electrons_per_atom": 9.9, "centre_eV": -4.18, "lower_mark_eV": -5.5, "upper_mark_eV": -2.1}, "Fe 3d": {"electrons_per_atom": 5.6, "centre_eV": -6.04, "lower_mark_eV": -7.6, "upper_mark_eV": -2.1}, "B 2p": {"electrons_per_atom": 1.0, "centre_eV": -5.26, "lower_mark_eV": -7.3, "upper_mark_eV": -2.5}, "O 2p": {"electrons_per_atom": 5.1, "centre_eV": -3.49, "lower_mark_eV": -6.9, "upper_mark_eV": -0.7}}, "shares_within_0.3_eV_of_the_valence_band_top_percent": {"O 2p": 80, "Zn 3d": 13, "Fe 3d": 5, "the rest": 2}, "shares_within_0.3_eV_of_the_conduction_band_bottom_percent": {"Fe 3d": 91, "O 2p": 7, "the rest": 2}, "shares_of_the_highest_filled_state_percent": {"O 2p": 81, "Zn 3d": 11, "Fe 3d": 7, "the rest": 1}, "shares_of_the_lowest_empty_state_percent": {"Fe 3d": 94, "O 2p": 3, "the rest": 2}}, "structure": {"cell": {"a": 3.133, "b": 9.369, "c": 9.255}, "sites": [["Zn", "2a", 0, 0.0572, 0], ["Zn", "2a", 0, 0.316, 0.484], ["Fe", "2b", 0.5, 0.1767, 0.717], ["Fe", "2b", 0.5, 0.4448, 0.2049], ["B", "2a", 0, 0.3733, 0.9355], ["B", "2b", 0.5, 0.1301, 0.2621], ["O", "2a", 0, 0.1324, 0.6008], ["O", "2a", 0, 0.2437, 0.8686], ["O", "2a", 0, 0.3841, 0.0845], ["O", "2a", 0, 0.4995, 0.8561], ["O", "2b", 0.5, 0.0036, 0.3414], ["O", "2b", 0.5, 0.1272, 0.1164], ["O", "2b", 0.5, 0.2619, 0.3333], ["O", "2b", 0.5, 0.3692, 0.6265]], "relaxed_in": "r²SCAN+U (U = 2.5 eV on Fe)", "starting_structure": "a calculated one from the Alexandria database"}, "ground_state": {"method": "r²SCAN+U", "program": "our DFT code", "energy_above_hull_meV_per_atom": 43, "magnetic_order": "antiferromagnetic"}, "run_times": {"this_property": ["Our DFT code, r²SCAN+U single point with density of states (56 atoms, 36 k-points, 324-point k-mesh for the density of states, spin-polarised): 8.2 min on 16 vCPUs (AMD EPYC)."]}}